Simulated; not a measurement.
{"series": "ZrO2 with 4 Gd on cation sites, 2 X on cation sites and 2 anion vacancies, in a cell of 32 formula units, stress-free", "what_changes": "the element X", "about": "These values are gathered from the members' own records, and the series may have further members that aren't given here. A pair of members is compared in the methods that have both. The methods disagree on it if two put it in opposite orders, each by more than any stated margin, and it's otherwise too close to tell if one is within that margin. Signs are counted likewise. A percentage is null where the mean size is within the margin. Agreement between methods doesn't show that they're right.", "quantities": [{"quantity": "the monoclinic (P2₁/c) phase's energy over the polar phase's, in meV per formula unit"}, {"quantity": "the tetragonal (P4₂/nmc) phase's energy over the polar phase's, in meV per formula unit"}, {"quantity": "the polar phase's gap, in eV", "methods_and_checks": ["DFT, from structures that the learned potential PET-MAD proposed. Each semilocal functional has its own relaxations, and any other method is a single point on those of r²SCAN+rVV10. The gap counts a defect's level. The nearest checks against measurements follow. The HSE06 gap, against a film of Hf0.5Zr0.5O2: 6% too high on 1 value (mark 10%). This met our marks."], "agreement": {"margin": 0.03, "all methods": {"on_each_pair's_order": {"agree": 2, "disagree": 0, "too_close_to_tell": 1}}, "r²SCAN against r²SCAN+rVV10": {"on_each_pair's_order": {"agree": 2, "disagree": 0, "too_close_to_tell": 1}, "mean_difference": 0.00333, "mean_absolute_difference_as_percent_of_the_mean_size": 0.3}, "PBEsol against r²SCAN+rVV10": {"on_each_pair's_order": {"agree": 2, "disagree": 0, "too_close_to_tell": 1}, "mean_difference": -0.47, "mean_absolute_difference_as_percent_of_the_mean_size": 11.8}, "LDA against r²SCAN+rVV10": {"on_each_pair's_order": {"agree": 2, "disagree": 0, "too_close_to_tell": 1}, "mean_difference": -0.457, "mean_absolute_difference_as_percent_of_the_mean_size": 11.5}, "HSE06 against r²SCAN+rVV10": {"on_each_pair's_order": {"agree": 2, "disagree": 0, "too_close_to_tell": 1}, "mean_difference": 1.13, "mean_absolute_difference_as_percent_of_the_mean_size": 28.6}}}, {"quantity": "the barrier to uniform reversal across the cation planes, in meV per formula unit"}, {"quantity": "the barrier on the lowest free path found, in meV per formula unit"}, {"quantity": "the polarisation that reverses across the cation planes, in μC/cm²", "methods_and_checks": ["DFT, from structures that the learned potential PET-MAD proposed. Each semilocal functional has its own relaxations, and any other method is a single point on those of r²SCAN+rVV10. The nearest checks against measurements follow, for r²SCAN+rVV10. The polarisation by the tetragonal route, against spontaneous ones inferred from Y-doped HfO2 films: 12% off on 3 values (mark 20%). This met our marks. That polarisation, against √3 times the remanent one of (111) HfO2 films with Ce, Y or Zr: 2.1 times as large on 5 values (mark 20%); the changes are 46% off; 2 of 2 go the right way. This missed our marks. A remanent value counts only the part of a film that is polar and switches."], "agreement": {"margin": 0.3, "all methods": {"on_each_pair's_order": {"agree": 1, "disagree": 0}}, "LDA against r²SCAN+rVV10": {"on_each_pair's_order": {"agree": 1, "disagree": 0}, "mean_difference": 1.1, "mean_absolute_difference_as_percent_of_the_mean_size": 1.5}}}]}